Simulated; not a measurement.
{"formula": "YRhSi", "space_group": "Pnma", "property": "Bader charges", "method": {"name": "r²SCAN, with Bader's analysis of the density", "program": "our DFT code", "known_error": "In our tests on over 100 crystals, our DFT code's and VASP's mean charges of an element differed by 0.01 e in the median, and by about 0.3 e at most, in perchlorates, where our DFT code's match a calculation with all the electrons."}, "notes": ["A Bader charge is not an oxidation state: in a salt it's usually smaller, and in an alloy it also counts how the atoms share the space.", "Our own script averages the atoms' charges, and gives any maximum of the density on a bond between two like atoms of a non-metal or metalloid to those atoms.", "Electrons between the atoms, as in an electride, count as an atom's unless the density has a maximum there."], "structure": {"cell": {"a": 6.895, "b": 4.229, "c": 7.399}, "sites": [["Y", "4c", -0.0001, 0.25, 0.1907], ["Rh", "4c", 0.3477, 0.25, 0.9317], ["Si", "4c", 0.2025, 0.25, 0.6027]], "relaxed_in": "r²SCAN", "starting_structure": "a calculated one from the Materials Project"}, "values": {"mean_charges_e": {"Y": 1.68, "Rh": -1.28, "Si": -0.39}, "mean_basin_volumes_Å3": {"Y": 14.6, "Rh": 21.6, "Si": 17.7}}, "ground_state": {"method": "r²SCAN", "program": "our DFT code", "energy_above_hull_meV_per_atom": 0, "magnetic_order": "none"}, "run_times": {"this_property": ["Our DFT code, r²SCAN single point with Bader charges (12 atoms, 400 k-points): 20 s on 4 vCPUs (AMD EPYC)."]}}